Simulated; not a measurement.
{"formula": "C15H11Br2CuN2O", "space_group": "P-1", "property": "band gap", "method": {"name": "HSE06, without phonons or spin–orbit coupling, but for the values that name the coupling", "program": "dft", "known_error": ""}, "notes": ["Coordinates of k are in the reciprocal axes of the conventional cell.", "The remaining notes are on the crystal's structure and ground state.", "r²SCAN binds monovalent Cu in oxides too weakly against divalent Cu and the metal, by about 0.1 eV for each Cu atom in our test against measurement. So it makes Cu₂O unstable against CuO and Cu, though the real one is stable. r²SCAN binds monovalent Cu in halides too weakly against divalent Cu and the metal, by 0.3 to 0.5 eV for each Cu atom in our tests against measurement. So it makes the real CuCl, CuBr and CuI unstable, and halides with less Cu too stable."], "structure": {"cell": {"a": 8.435, "b": 9.25, "c": 10.127, "alpha": 91.08, "beta": 96.65, "gamma": 114.52}, "sites": [["N", "2i", 0.1566, 0.4271, 0.0096], ["N", "2i", 0.2992, 0.6597, 0.7436], ["H", "2i", 0.012, 0.3123, 0.1609], ["H", "2i", 0.0784, 0.7726, 1.0063], ["H", "2i", 0.104, 0.2017, 0.0772], ["H", "2i", 0.1796, 0.8301, 0.3888], ["H", "2i", 0.28, 0.0877, 0.5206], ["H", "2i", 0.3265, 0.8091, 0.1976], ["H", "2i", 0.3289, 0.4366, 0.2651], ["H", "2i", 0.353, 0.1385, 0.028], ["H", "2i", 0.3699, 0.3563, 0.6564], ["H", "2i", 0.4281, 0.9505, 0.8675], ["H", "2i", 0.4699, 0.6728, 0.5416], ["Cu", "2i", 0.1035, 0.5422, 0.6097], ["C", "2i", 0.0416, 0.2841, 0.0642], ["C", "2i", 0.1312, 0.468, 0.8829], ["C", "2i", 0.2867, 0.9346, 0.3614], ["C", "2i", 0.2919, 0.6131, 0.8639], ["C", "2i", 0.321, 0.5336, 0.0738], ["C", "2i", 0.3432, 0.0798, 0.4351], ["C", "2i", 0.348, 0.2379, 0.8381], ["C", "2i", 0.369, 0.9234, 0.2525], ["C", "2i", 0.3972, 0.5277, 0.2006], ["C", "2i", 0.4082, 0.6527, 0.9889], ["C", "2i", 0.4232, 0.2316, 0.9661], ["C", "2i", 0.4345, 0.3554, 0.7551], ["C", "2i", 0.4406, 0.7968, 0.7115], ["C", "2i", 0.4815, 0.2136, 0.4007], ["C", "2i", 0.4955, 0.9429, 0.7846], ["O", "2i", 0.0025, 0.4009, 0.7981], ["Br", "2i", 0.0985, 0.3414, 0.4559], ["Br", "2i", 0.1226, 0.0768, 0.7718]], "relaxed_in": "r²SCAN+rVV10", "starting_structure": "a measured one from the Crystallography Open Database"}, "values": {"band_gap_eV": 1.43, "gap_type": "indirect, but nearly direct", "valence_top_at": "zone-boundary point k = (0.5, 0, −0.5)", "conduction_bottom_at": "zone-boundary point k = (0, 0.5, 0)", "least_direct_gap_eV": 1.45, "least_direct_gap_at": "zone-boundary point k = (0, 0.5, 0)", "band_gap_with_spin_orbit_eV": 1.43}, "ground_state": {"method": "r²SCAN+rVV10", "program": "dft", "energy_above_hull_meV_per_atom": 272, "band_gap_eV": 0.52, "magnetic_order": "none"}, "notes_on_the_results": {"notes": ["Spin–orbit coupling doesn't change the gap in r²SCAN on this structure, and so is taken not to change HSE06's."]}, "run_times": {"this_property": ["HSE06 single point with band energies (64 atoms, 12 k-points, bands at 6 k-points): 40 s on 32 vCPUs (Intel Xeon).", "r²SCAN single point, 2 runs (64 atoms): 19 s (18 k-points) and 45 s (60 k-points) on 16 vCPUs (Intel Xeon).", "r²SCAN single point with band energies, 2 runs (64 atoms, 48 k-points): 36 s (bands at 140 k-points) and 78 s (bands at 46 k-points) on 16 vCPUs.", "r²SCAN+SOC single point with band energies (64 atoms, 24 k-points, with a search for the band edges over many further k-points): 43 s on 16 vCPUs (Intel Xeon).", "Together these used 80 vCPU-minutes.", "Of these, the runs added for a study of the band edges with spin–orbit coupling (methods run: r²SCAN, r²SCAN+SOC) used 59 vCPU-minutes.", "A calculation may also rest on runs that weren't added for it."]}}